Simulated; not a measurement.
{"formula": "Cs2TcCl6", "space_group": "Fm-3m", "property": "orbital make-up of the electronic states", "method": {"name": "r²SCAN+rVV10, with Löwdin's projections of the states", "program": "our DFT code", "known_error": "In our tests on 61 crystals, our DFT code and VASP agreed within 0.05 eV on a centre and 1 point on a share nine times in ten, but another choice of orbitals often changes a share by 10 to 60% of itself, and typically moves a centre by 0.1 eV, or by 0.3 for an early metal's d and 0.7 for a metal's p."}, "notes": ["Our DFT code projects the states on free atoms' orbitals, made orthogonal by Löwdin's method, and our own script averages over energy, so counts and shares are approximate.", "A shell's centre is the mean energy of the middle 80% of its filled states, over all its element's atoms, and its marks are the means around their 10% and 90% points. Its count includes its share of the bonds, so a formally empty shell has one too.", "Energies are from the valence-band top, and states are counted down to −12 eV, or −17 for Cs 5p and Cl 3p. A shell may have gaps between its marks, so its centre is a mean and needn't be a level. Weight in a distant band can pull a mark far out, and the centre too.", "The shares of the highest filled and the lowest empty state are means over any states that are degenerate with them. Those within 0.3 eV can differ, since a flatter band nearby can outweigh that state.", "The rest of the states lies in shells that aren't named, such as most elements' outer s, or in no orbital, as between the atoms. Most metals' empty p shells aren't projected on, so their neighbours' counts and shares take in part of that weight.", "The empty d shell of Cs isn't projected on, so the other atoms' shares take in part of that weight.", "These states are calculated without spin–orbit coupling, which would split Cs 5p.", "The remaining notes are on the crystal's structure and ground state.", "Without a U, the gap in r²SCAN+rVV10 of a compound with moments on an open d shell can be several times too narrow.", "r²SCAN+rVV10 can choose the wrong magnetic order, or give one to a crystal that really has none."], "structure": {"cell": {"a": 10.16}, "sites": [["Cs", "8c", 0.25, 0.25, 0.25], ["Tc", "4a", 0, 0, 0], ["Cl", "24e", 0.2331, 0, 0]], "relaxed_in": "r²SCAN+rVV10", "starting_structure": "a calculated one from the Materials Project"}, "values": {"filled_shells": {"Cs 5p": {"electrons_per_atom": 6.0, "centre_eV": -6.23, "lower_mark_eV": -6.4, "upper_mark_eV": -5.6}, "Tc 4d": {"electrons_per_atom": 5.1, "centre_eV": -2.73, "lower_mark_eV": -4.1, "upper_mark_eV": -0.1}, "Cl 3p": {"electrons_per_atom": 5.5, "centre_eV": -1.95, "lower_mark_eV": -3.8, "upper_mark_eV": -0.7}}, "shares_within_0.3_eV_of_the_valence_band_top_percent": {"Cl 3p": 49, "Tc 4d": 48, "the rest": 3}, "shares_within_0.3_eV_of_the_conduction_band_bottom_percent": {"Tc 4d": 78, "Cl 3p": 19, "the rest": 3}, "shares_of_the_highest_filled_state_percent": {"Cl 3p": 52, "Tc 4d": 47, "the rest": 1}, "shares_of_the_lowest_empty_state_percent": {"Tc 4d": 79, "Cl 3p": 16, "the rest": 5}}, "ground_state": {"method": "r²SCAN+rVV10", "program": "our DFT code", "energy_above_hull_meV_per_atom": 0, "magnetic_order": "antiferromagnetic"}, "notes_on_the_results": {"notes": ["The highest energy at which Cs 5p holds most of the states is −6.09 eV, and the next band begins 1.75 eV above that."]}, "run_times": {"this_property": ["Our DFT code, r²SCAN+rVV10 single point with density of states (18 atoms, 48 k-points, 384-point k-mesh for the density of states, spin-polarised): 61 s on 16 vCPUs (Intel Xeon)."]}}